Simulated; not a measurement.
{"formula": "Fe3Co2Ir4", "space_group": "C2/m", "property": "magnetic ground state among collinear orders", "method": {"name": "r²SCAN", "program": "dft", "known_error": "On metals of V to Ni other than oxides and halides in our tests, it told rightly whether a magnet has a net moment or is an antiferromagnet in 82 of 96, made strong magnets' net moments 14% too large on average, and gave moments to 13 of 22 that have no magnetic order. Its competing phases and elements may have used any of our builds. Put on one zero, their energies agreed within 0.13 meV per atom in nine of ten, but about one magnetic run in fifty ended in another state."}, "notes": ["The moments are spins alone, and a site's is that within a sphere whose radius is about 0.4 of its atom's shortest bond.", "A label such as Fe1 counts that element's sites, in the structure's order.", "The values with spin–orbit coupling rest on a further run, with no atom moved and the spins started along c. All the others leave it out.", "r²SCAN puts the magnetic metals Cr, Fe and Co too low in energy beside many of their compounds, so one that has been made can seem unstable, most of all where that element is among its competing phases.", "Plain r²SCAN's moments in the antiferromagnetic metals that we tested were about right where the measured ones are large, but 1 to 2 μB too high where those are about 2 μB or less. Plain r²SCAN also gives moments, small or large, to many metals that have no magnetic order."], "caution": "Some of these results are doubtful; see the notes after them.", "values": {"magnetic_order": "antiferromagnetic", "kind_of_order_is_decided_in_this_method": true, "net_moment_μB_per_formula_unit": 0.0, "site_moments_μB": {"Fe1": [3.12, -3.12], "Fe2": [3.02, -3.02], "Co": [1.89, -1.89], "Ir1": [0.06, -0.06]}, "with_spin_orbit": {"sizes_of_spin_moments_μB": {"Fe": {"from": 3.01, "to": 3.11}, "Co": 1.87}}, "without_it_on_the_same_k_points": {"sizes_of_spin_moments_μB": {"Fe": {"from": 3.02, "to": 3.13}, "Co": 1.89}}, "list_of_orders": [{"order": "the ground state's order (spins opposed in none of the Co–Fe2 pairs at 2.58 Å, none of the Co–Fe1 pairs at 2.64 Å and 2/3 of the Fe2–Fe2 pairs at 2.70 Å)", "energy_meV_per_magnetic_atom": -51}, {"order": "spins opposed in none of the Co–Fe2 pairs at 2.58 Å, none of the Co–Fe1 pairs at 2.64 Å and 1/3 of the Fe2–Fe2 pairs at 2.70 Å", "energy_meV_per_magnetic_atom": -51}, {"order": "spins opposed in half of the Co–Fe2 pairs at 2.58 Å, half of the Co–Fe1 pairs at 2.64 Å and 2/3 of the Fe2–Fe2 pairs at 2.70 Å", "energy_meV_per_magnetic_atom": -38}, {"order": "parallel spins", "energy_meV_per_magnetic_atom": 0}, {"order": "spins opposed in all of the Co–Fe2 pairs at 2.58 Å, none of the Co–Fe1 pairs at 2.64 Å and none of the Fe2–Fe2 pairs at 2.70 Å", "energy_meV_per_magnetic_atom": 13.5}, {"order": "Co opposed to Fe (spins opposed in all of the Co–Fe2 pairs at 2.58 Å, all of the Co–Fe1 pairs at 2.64 Å and none of the Fe2–Fe2 pairs at 2.70 Å)", "energy_meV_per_magnetic_atom": 33}]}, "structure": {"cell": {"a": 8.177, "b": 3.734, "c": 7.949, "beta": 106.74}, "sites": [["Fe", "2a", 0, 0, 0], ["Fe", "4i", 0.3326, 0, 0.4305], ["Co", "4i", 0.329, 0, 0.7737], ["Ir", "4i", 0.0109, 0, 0.339], ["Ir", "4i", 0.3356, 0, 0.1109]], "relaxed_in": "r²SCAN", "starting_structure": "a calculated one from the Alexandria database"}, "ground_state": {"method": "r²SCAN", "program": "dft", "energy_above_hull_meV_per_atom": 104}, "notes_on_the_results": {"notes": ["By their coarse meshes of k-points, the list's energies can be several meV off.", "Spins are parallel out to 2.69 Å, and opposed in all of the Fe2–Fe2 pairs at 2.72 Å and in all of the Co–Fe2 pairs at 2.74 Å.", "This is the lowest state found from 29 collinear starts. The list's distances and energies, per Fe or Co atom, are from rougher runs with fewer k-points, on the structure relaxed from parallel spins. With the two compared states relaxed and with the full k-points, this state lies 67 meV per Fe or Co atom below parallel spins. The list leaves out further states, from −13.9 up."]}}